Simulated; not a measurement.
{"series": "GaN with n Sc on cation sites, in a cell of 48 formula units, with the dopants confined to every second basal plane, stress-free", "what_changes": "the number n", "about": "These values are gathered from the members' own records, and the series may have further members that aren't given here. A pair of members is compared in the methods that have both. The methods disagree on it if two put it in opposite orders, each by more than any stated margin, and it's otherwise too close to tell if one is within that margin. Signs are counted likewise. A percentage is null where the mean size is within the margin. Agreement between methods doesn't show that they're right.", "quantities": [{"quantity": "the rock salt phase's energy over the wurtzite phase's, in meV per formula unit", "methods_and_checks": ["DFT, from structures that the learned potential PET-MAD proposed. Each semilocal functional has its own relaxations, and any other method is a single point on those of r²SCAN+rVV10. Rock salt's cations are always quasi-random. The nearest checks against measurements follow, for r²SCAN+rVV10. The dopant's share past which rock salt is lower than wurtzite, against where it first appears in films: 33% off on 4 values (mark 25%). This missed our marks. It's 49% against 35 to 40% in AlScN, 37% against 58% in ZnMgO, and 19% against 30% in AlCrN."], "members": [{"member": "n = 0 (Ga48N48)", "r²SCAN+rVV10": 891.3, "r²SCAN": 947.1, "PBEsol": 860.5, "LDA": 880.6, "HSE06": 955.1, "RPA@r²SCAN": 882.7}, {"member": "n = 8 (Ga40Sc8N48)", "r²SCAN+rVV10": 593.4, "r²SCAN": 649.8, "PBEsol": 566.4, "LDA": 570.0, "HSE06": 658.9}, {"member": "n = 12 (Ga36Sc12N48)", "r²SCAN+rVV10": 455.5, "r²SCAN": 512.4, "PBEsol": 433.3, "LDA": 429.3, "HSE06": 520.8}, {"member": "n = 16 (Ga32Sc16N48)", "r²SCAN+rVV10": 323.9, "r²SCAN": 381.4, "PBEsol": 305.8, "LDA": 294.3, "HSE06": 388.7}, {"member": "n = 20 (Ga28Sc20N48)", "r²SCAN+rVV10": 192.6, "r²SCAN": 250.6, "PBEsol": 179.4, "LDA": 160.5, "HSE06": 257.0}, {"member": "n = 24 (Ga24Sc24N48)", "r²SCAN+rVV10": 66.2, "r²SCAN": 124.8, "PBEsol": 59.1, "LDA": 32.8, "HSE06": 130.5}], "agreement": {"margin": 2.0, "all methods": {"on_each_member's_sign": {"agree": 6, "disagree": 0}, "on_each_pair's_order": {"agree": 15, "disagree": 0}}, "r²SCAN against r²SCAN+rVV10": {"on_each_member's_sign": {"agree": 6, "disagree": 0}, "on_each_pair's_order": {"agree": 15, "disagree": 0}, "mean_difference": 57.2, "mean_absolute_difference_as_percent_of_the_mean_size": 13.6, "mean_absolute_difference_in_changes_between_members_as_percent_of_their_mean_size": 0.4}, "PBEsol against r²SCAN+rVV10": {"on_each_member's_sign": {"agree": 6, "disagree": 0}, "on_each_pair's_order": {"agree": 15, "disagree": 0}, "mean_difference": -19.7, "mean_absolute_difference_as_percent_of_the_mean_size": 4.7, "mean_absolute_difference_in_changes_between_members_as_percent_of_their_mean_size": 3.0}, "LDA against r²SCAN+rVV10": {"on_each_member's_sign": {"agree": 6, "disagree": 0}, "on_each_pair's_order": {"agree": 15, "disagree": 0}, "mean_difference": -25.9, "mean_absolute_difference_as_percent_of_the_mean_size": 6.2, "mean_absolute_difference_in_changes_between_members_as_percent_of_their_mean_size": 2.6}, "HSE06 against r²SCAN+rVV10": {"on_each_member's_sign": {"agree": 6, "disagree": 0}, "on_each_pair's_order": {"agree": 15, "disagree": 0}, "mean_difference": 64.7, "mean_absolute_difference_as_percent_of_the_mean_size": 15.4, "mean_absolute_difference_in_changes_between_members_as_percent_of_their_mean_size": 0.2}}}, {"quantity": "the wurtzite phase's gap, in eV", "methods_and_checks": ["DFT, from structures that the learned potential PET-MAD proposed. Each semilocal functional has its own relaxations, and any other method is a single point on those of r²SCAN+rVV10. The gap counts a defect's level. The nearest checks against measurements follow. The HSE06 gap, against AlScN, AlBN, AlYN and ZnMgO films: 12% off on 13 values (mark 10%); the changes are 39% off; 7 of 8 go the right way. This missed our marks."], "members": [{"member": "n = 0 (Ga48N48)", "r²SCAN+rVV10": 2.37, "r²SCAN": 2.36, "PBEsol": 1.89, "LDA": 2.13, "HSE06": 3.26, "G₀W₀@r²SCAN": 3.6}, {"member": "n = 8 (Ga40Sc8N48)", "r²SCAN+rVV10": 2.66, "r²SCAN": 2.66, "PBEsol": 2.21, "LDA": 2.44, "HSE06": 3.51}, {"member": "n = 12 (Ga36Sc12N48)", "r²SCAN+rVV10": 2.68, "r²SCAN": 2.68, "PBEsol": 2.24, "LDA": 2.46, "HSE06": 3.52}, {"member": "n = 16 (Ga32Sc16N48)", "r²SCAN+rVV10": 2.71, "r²SCAN": 2.71, "PBEsol": 2.28, "LDA": 2.48, "HSE06": 3.54}, {"member": "n = 20 (Ga28Sc20N48)", "r²SCAN+rVV10": 2.7, "r²SCAN": 2.71, "PBEsol": 2.24, "LDA": 2.42, "HSE06": 3.55}, {"member": "n = 24 (Ga24Sc24N48)", "r²SCAN+rVV10": 2.62, "r²SCAN": 2.63, "PBEsol": 2.17, "LDA": 2.34, "HSE06": 3.47}], "agreement": {"margin": 0.03, "all methods": {"on_each_member's_sign": {"agree": 6, "disagree": 0}, "on_each_pair's_order": {"agree": 8, "disagree": 0, "too_close_to_tell": 7}}, "r²SCAN against r²SCAN+rVV10": {"on_each_member's_sign": {"agree": 6, "disagree": 0}, "on_each_pair's_order": {"agree": 10, "disagree": 0, "too_close_to_tell": 5}, "mean_difference": 0.00167, "mean_absolute_difference_as_percent_of_the_mean_size": 0.2, "mean_absolute_difference_in_changes_between_members_as_percent_of_their_mean_size": 6.6}, "PBEsol against r²SCAN+rVV10": {"on_each_member's_sign": {"agree": 6, "disagree": 0}, "on_each_pair's_order": {"agree": 10, "disagree": 0, "too_close_to_tell": 5}, "mean_difference": -0.452, "mean_absolute_difference_as_percent_of_the_mean_size": 17.2, "mean_absolute_difference_in_changes_between_members_as_percent_of_their_mean_size": 15.8}, "LDA against r²SCAN+rVV10": {"on_each_member's_sign": {"agree": 6, "disagree": 0}, "on_each_pair's_order": {"agree": 10, "disagree": 0, "too_close_to_tell": 5}, "mean_difference": -0.245, "mean_absolute_difference_as_percent_of_the_mean_size": 9.3, "mean_absolute_difference_in_changes_between_members_as_percent_of_their_mean_size": 25.0}, "HSE06 against r²SCAN+rVV10": {"on_each_member's_sign": {"agree": 6, "disagree": 0}, "on_each_pair's_order": {"agree": 10, "disagree": 0, "too_close_to_tell": 5}, "mean_difference": 0.852, "mean_absolute_difference_as_percent_of_the_mean_size": 32.5, "mean_absolute_difference_in_changes_between_members_as_percent_of_their_mean_size": 16.8}}}, {"quantity": "the barrier to uniform reversal by the layered hexagonal structure, in meV per formula unit", "methods_and_checks": ["DFT, from structures that the learned potential PET-MAD proposed. Each semilocal functional has its own relaxations, and any other method is a single point on those of r²SCAN+rVV10. A barrier is its top over the starting state, so it leaves out the larger climb from any lower structure on the way. Barriers have no measured values. The nearest checks against measurements follow, for r²SCAN+rVV10. The steepest slope of a uniform reversal's energy against its polarisation, in stress-free cells, against alloy films' coercive fields: 4.0 times as large on 9 values (mark 50%). This missed our marks. In clamped AlScN it's 6 times. Films switch by nuclei and moving walls. That slope's relative changes, against those of coercive fields: the changes are 39% off; 12 of 14 go the right way. This met our marks."], "members": [{"member": "n = 0 (Ga48N48)", "r²SCAN+rVV10": 490.2, "r²SCAN": 495.4, "PBEsol": 468.1, "LDA": 487.0, "HSE06": 489.7, "RPA@r²SCAN": 488.3}, {"member": "n = 8 (Ga40Sc8N48)", "r²SCAN+rVV10": 344.5, "r²SCAN": 354.5, "PBEsol": 324.3, "LDA": 332.7, "HSE06": 350.6}, {"member": "n = 12 (Ga36Sc12N48)", "r²SCAN+rVV10": 283.9, "r²SCAN": 295.6, "PBEsol": 265.3, "LDA": 269.9, "HSE06": 291.1}, {"member": "n = 16 (Ga32Sc16N48)", "r²SCAN+rVV10": 214.9, "r²SCAN": 228.0, "PBEsol": 197.9, "LDA": 197.8, "HSE06": 223.0}, {"member": "n = 20 (Ga28Sc20N48)", "r²SCAN+rVV10": 152.5, "r²SCAN": 166.5, "PBEsol": 137.4, "LDA": 133.3, "HSE06": 160.3}, {"member": "n = 24 (Ga24Sc24N48)", "r²SCAN+rVV10": 100.8, "r²SCAN": 115.4, "PBEsol": 88.0, "LDA": 81.2, "HSE06": 106.9}], "agreement": {"margin": 2.0, "all methods": {"on_each_member's_sign": {"agree": 6, "disagree": 0}, "on_each_pair's_order": {"agree": 15, "disagree": 0}}, "r²SCAN against r²SCAN+rVV10": {"on_each_member's_sign": {"agree": 6, "disagree": 0}, "on_each_pair's_order": {"agree": 15, "disagree": 0}, "mean_difference": 11.4, "mean_absolute_difference_as_percent_of_the_mean_size": 4.3, "mean_absolute_difference_in_changes_between_members_as_percent_of_their_mean_size": 2.3}, "PBEsol against r²SCAN+rVV10": {"on_each_member's_sign": {"agree": 6, "disagree": 0}, "on_each_pair's_order": {"agree": 15, "disagree": 0}, "mean_difference": -17.6, "mean_absolute_difference_as_percent_of_the_mean_size": 6.7, "mean_absolute_difference_in_changes_between_members_as_percent_of_their_mean_size": 2.4}, "LDA against r²SCAN+rVV10": {"on_each_member's_sign": {"agree": 6, "disagree": 0}, "on_each_pair's_order": {"agree": 15, "disagree": 0}, "mean_difference": -14.1, "mean_absolute_difference_as_percent_of_the_mean_size": 5.4, "mean_absolute_difference_in_changes_between_members_as_percent_of_their_mean_size": 4.1}, "HSE06 against r²SCAN+rVV10": {"on_each_member's_sign": {"agree": 6, "disagree": 0}, "on_each_pair's_order": {"agree": 15, "disagree": 0}, "mean_difference": 5.8, "mean_absolute_difference_as_percent_of_the_mean_size": 2.3, "mean_absolute_difference_in_changes_between_members_as_percent_of_their_mean_size": 1.9}}}, {"quantity": "the barrier on the lowest free path found, in meV per formula unit", "methods_and_checks": ["DFT, from structures that the learned potential PET-MAD proposed. Each semilocal functional has its own relaxations, and any other method is a single point on those of r²SCAN+rVV10. A barrier is its top over the starting state, so it leaves out the larger climb from any lower structure on the way. On a free path the rows of atoms needn't reverse in step, so its barrier depends on the cell's size. The main method is r²SCAN+rVV10. The other methods have only the saddle that is highest in the main one. Barriers have no measured values. The nearest checks against measurements follow, for r²SCAN+rVV10. The steepest slope of a uniform reversal's energy against its polarisation, in stress-free cells, against alloy films' coercive fields: 4.0 times as large on 9 values (mark 50%). This missed our marks. In clamped AlScN it's 6 times. Films switch by nuclei and moving walls. That slope's relative changes, against those of coercive fields: the changes are 39% off; 12 of 14 go the right way. This met our marks."], "members": [{"member": "n = 0 (Ga48N48)", "r²SCAN+rVV10": 126.2, "r²SCAN": 120.0, "PBEsol": 118.5, "LDA": 126.6, "HSE06": 116.4}, {"member": "n = 8 (Ga40Sc8N48)", "r²SCAN+rVV10": 102.6, "r²SCAN": 96.7, "PBEsol": 95.7, "LDA": 102.5, "HSE06": 93.1}, {"member": "n = 12 (Ga36Sc12N48)", "r²SCAN+rVV10": 94.1, "r²SCAN": 88.9, "PBEsol": 87.4, "LDA": 93.2, "HSE06": 85.7}, {"member": "n = 16 (Ga32Sc16N48)", "r²SCAN+rVV10": 88.0, "r²SCAN": 82.8, "PBEsol": 81.7, "LDA": 87.5, "HSE06": 79.4}, {"member": "n = 20 (Ga28Sc20N48)", "r²SCAN+rVV10": 76.0, "r²SCAN": 71.3, "PBEsol": 69.1, "LDA": 73.5, "HSE06": 68.4}, {"member": "n = 24 (Ga24Sc24N48)", "r²SCAN+rVV10": 69.9, "r²SCAN": 66.0, "PBEsol": 62.6, "LDA": 66.3, "HSE06": 63.4}], "agreement": {"margin": 2.0, "all methods": {"on_each_member's_sign": {"agree": 6, "disagree": 0}, "on_each_pair's_order": {"agree": 15, "disagree": 0}}, "r²SCAN against r²SCAN+rVV10": {"on_each_member's_sign": {"agree": 6, "disagree": 0}, "on_each_pair's_order": {"agree": 15, "disagree": 0}, "mean_difference": -5.18, "mean_absolute_difference_as_percent_of_the_mean_size": 5.6, "mean_absolute_difference_in_changes_between_members_as_percent_of_their_mean_size": 4.1}, "PBEsol against r²SCAN+rVV10": {"on_each_member's_sign": {"agree": 6, "disagree": 0}, "on_each_pair's_order": {"agree": 15, "disagree": 0}, "mean_difference": -6.97, "mean_absolute_difference_as_percent_of_the_mean_size": 7.5, "mean_absolute_difference_in_changes_between_members_as_percent_of_their_mean_size": 2.4}, "LDA against r²SCAN+rVV10": {"on_each_member's_sign": {"agree": 6, "disagree": 0}, "on_each_pair's_order": {"agree": 15, "disagree": 0}, "mean_difference": -1.2, "mean_absolute_difference_as_percent_of_the_mean_size": 1.4, "mean_absolute_difference_in_changes_between_members_as_percent_of_their_mean_size": 7.5}, "HSE06 against r²SCAN+rVV10": {"on_each_member's_sign": {"agree": 6, "disagree": 0}, "on_each_pair's_order": {"agree": 15, "disagree": 0}, "mean_difference": -8.4, "mean_absolute_difference_as_percent_of_the_mean_size": 9.1, "mean_absolute_difference_in_changes_between_members_as_percent_of_their_mean_size": 6.1}}}, {"quantity": "the polarisation that reverses by the layered hexagonal structure, in μC/cm²", "methods_and_checks": ["DFT, from structures that the learned potential PET-MAD proposed. Each semilocal functional has its own relaxations, and any other method is a single point on those of r²SCAN+rVV10. The nearest checks against measurements follow, for r²SCAN+rVV10. The polarisation, against the remanent one of AlScN, AlBN, AlYN, AlGdN, GaScN and ZnMgO films: 7% off on 15 values (mark 10%); the changes are 37% off; 6 of 6 go the right way. This met our marks."], "members": [{"member": "n = 0 (Ga48N48)", "r²SCAN+rVV10": 134.2, "r²SCAN": 133.5, "PBEsol": 133.7, "LDA": 136.6}, {"member": "n = 8 (Ga40Sc8N48)", "r²SCAN+rVV10": 126.4, "r²SCAN": 125.9, "PBEsol": 126.3, "LDA": 128.8}, {"member": "n = 12 (Ga36Sc12N48)", "r²SCAN+rVV10": 122.1, "r²SCAN": 121.8, "PBEsol": 122.0, "LDA": 124.3}, {"member": "n = 16 (Ga32Sc16N48)", "r²SCAN+rVV10": 118.0, "r²SCAN": 117.9, "PBEsol": 118.0, "LDA": 120.1}, {"member": "n = 20 (Ga28Sc20N48)", "r²SCAN+rVV10": 113.4, "r²SCAN": 113.5, "PBEsol": 113.3, "LDA": 115.1}, {"member": "n = 24 (Ga24Sc24N48)", "r²SCAN+rVV10": 107.6, "r²SCAN": 108.0, "PBEsol": 107.1, "LDA": 108.4}], "agreement": {"margin": 0.3, "all methods": {"on_each_member's_sign": {"agree": 6, "disagree": 0}, "on_each_pair's_order": {"agree": 15, "disagree": 0}}, "r²SCAN against r²SCAN+rVV10": {"on_each_member's_sign": {"agree": 6, "disagree": 0}, "on_each_pair's_order": {"agree": 15, "disagree": 0}, "mean_difference": -0.183, "mean_absolute_difference_as_percent_of_the_mean_size": 0.3, "mean_absolute_difference_in_changes_between_members_as_percent_of_their_mean_size": 4.3}, "PBEsol against r²SCAN+rVV10": {"on_each_member's_sign": {"agree": 6, "disagree": 0}, "on_each_pair's_order": {"agree": 15, "disagree": 0}, "mean_difference": -0.217, "mean_absolute_difference_as_percent_of_the_mean_size": 0.2, "mean_absolute_difference_in_changes_between_members_as_percent_of_their_mean_size": 2.1}, "LDA against r²SCAN+rVV10": {"on_each_member's_sign": {"agree": 6, "disagree": 0}, "on_each_pair's_order": {"agree": 15, "disagree": 0}, "mean_difference": 1.93, "mean_absolute_difference_as_percent_of_the_mean_size": 1.6, "mean_absolute_difference_in_changes_between_members_as_percent_of_their_mean_size": 5.8}}}]}